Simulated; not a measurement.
{"material": "In₀.₁₈₇₅Al₀.₈₁₂₅N/AlN on AlN(0001)", "family": "junctions of wurtzite nitrides and oxides", "design": {"substrate": "AlN", "face": "0001", "first": "In0.1875Al0.8125N", "second": "AlN"}, "junction": "In₀.₁₈₇₅Al₀.₈₁₂₅N/AlN on AlN(0001)", "substrate": "AlN", "face": "0001", "method": "VASP 6.6.1, with our DFT code for larger cells. Each layer is strained to the substrate's lattice and relaxed in r²SCAN+rVV10. Its band edges are HSE06's, plus the shift that spin–orbit coupling gives the valence edge in r²SCAN. A superlattice of the two, relaxed in r²SCAN, lines them up. An alloy's conduction edge is the centre of its lowest unfolded valley. For the first layer, our DFT code then relaxed the small cell and several random ones of 256 atoms in r²SCAN+rVV10, under the same strain, and calculated their levels in HSE06. The random cells' mean edges take the place of the small cell's. They are lined up with that cell by the mean potential at their atoms. The two programs' energies are matched at the small cell's highest filled and lowest empty levels, and our DFT code's unfolded weights are scaled to match VASP's in the small cell. The superlattice, the spin–orbit shift and the structures that are shown are the small cell's.", "check_against_measurements": {"summary": "Against ten measured wurtzite junctions, all with GaN or ZnO as one side, changes in the barrier for holes were worse than predicting none. That comes from ScAlN on GaN, which missed a second-hand value (Jin et al., 2020, as quoted by Lonergan et al., 2026) by 0.79 eV. Our DFT code gives the same barrier within 0.01, and the cause is unchecked. Scandium was left out of these rules after that was seen. The other nine missed by 0.07 on average, where their measured barriers average only 0.11 and none is over 0.25, so they miss the bar too. Of four barriers for electrons, two came out at about half the measured value, and one at over twice it. Larger barriers are unchecked, and the gaps weren't scored.", "properties": {"barrier for electrons": {"bar": "missed, with only four measured junctions against the six needed, which were 0.18 eV off on barriers that average 0.33", "least_change_taken_as_resolved": "0.35 eV"}, "barrier for holes": {"bar": "missed, with an error in a change of 0.25 eV, or 0.09 without one junction with scandium, where predicting no change has 0.17 and the bar is half of that", "least_change_taken_as_resolved": "0.35 eV"}}, "failed": {"barrier for holes, counting one junction with scandium, which was then left out of the family": "an error in a change of 0.25 eV, against a bar of 0.09 and 0.17 for predicting no change"}}, "limits": "The atoms are at rest and the interfaces abrupt. Each layer is taken as coherent and uniform, whether or not it could be grown so. This method's gaps are mostly too small, by up to about 0.3 eV in cubic III–V compounds, 0.5 in cubic II–VI ones and 0.9 in ZnO, so it can close a narrow gap that is really open. On this polar face the layers' polarisation gives them fields. The barriers are the steps at the interfaces, without those. In the first layer, the small cell lines indium up in a chain, which tends to lift and split its top valence levels. That is why the edges are from larger cells. The splitting and the structures that are shown, the superlattice's too, have the chain, and aren't the random alloy's. The random cells' standard errors are only from the scatter between them, and their edges aren't known to have converged with their size. In the first layer, the highest level of some random cells is a tail state with little of Γ's weight, and their band itself lies lower. The line-up is the mean over two cuts of the alloy's cell, of which the first is shown. The check against measurements was made without the larger cells, so it doesn't test that step.", "definition": "A barrier is the step in energy that a carrier meets in passing from the first layer into the second, as the mean of the superlattice's two interfaces. For electrons it is the second layer's conduction edge less the first's, and for holes the first layer's valence edge less the second's.", "barriers_eV": {"HSE06": {"electrons": 1.264, "holes": 0.429}, "HSE06 with spin–orbit coupling": {"electrons": 1.264, "holes": 0.426}}, "alignment_as_calculated": "of type I, with both carriers in the first layer", "fields_along_0001_in_the_superlattices_layers_MV_per_cm": [-3.9, 5.3], "first_layer": {"material": "In0.1875Al0.8125N", "cell": "one special quasirandom structure of 32 atoms, and 12 random cells of 256 for its edges", "unstrained_a_by_Vegards_law_A": 3.184, "mean_strain_in_plane_percent": -2.58, "strain_along_growth_axis_percent": 1.84, "mean_tensile_stress_in_plane_GPa": -11.3, "mean_bond_lengths_A": {"Al–N": 1.884, "In–N": 2.081}, "band_gap_eV": {"HSE06": 3.943, "HSE06 with spin–orbit coupling": 3.946}, "standard_errors_of_the_random_cells_mean_eV": {"valence_edge": 0.026, "conduction_edge": 0.011, "gap": 0.036}, "small_cells_HSE06_valleys_above_its_own_conduction_edge_eV": {"Γ": [0.0], "U": [1.47, 1.56, 1.47], "K": [1.72], "M": [2.3, 2.43, 2.3]}, "small_cells_r2SCAN_splitting_of_top_two_valence_bands_by_strain_and_its_low_symmetry_eV": 0.368, "small_cells_own_highest_level_above_the_valence_edge_eV": 0.316, "structure_before_relaxing": {"cell_A": [[6.204, 0.0, 0.0], [-3.102, 5.373, 0.0], [0.0, 0.0, 10.381]], "symbols": ["In", "N", "Al", "N", "Al", "N", "Al", "N", "Al", "N", "Al", "N", "Al", "N", "Al", "N", "In", "N", "Al", "N", "Al", "N", "Al", "N", "Al", "N", "In", "N", "Al", "N", "Al", "N"], "positions_A": [[-0.0, 1.791, 1.298], [-0.0, 1.791, 3.244], [1.551, 0.895, 3.893], [1.551, 0.895, 0.649], [-0.0, 1.791, 6.488], [-0.0, 1.791, 8.435], [1.551, 0.895, 9.084], [1.551, 0.895, 5.839], [-1.551, 4.477, 1.298], [-1.551, 4.477, 3.244], [-0.0, 3.582, 3.893], [-0.0, 3.582, 0.649], [-1.551, 4.477, 6.488], [-1.551, 4.477, 8.435], [-0.0, 3.582, 9.084], [-0.0, 3.582, 5.839], [3.102, 1.791, 1.298], [3.102, 1.791, 3.244], [4.653, 0.895, 3.893], [4.653, 0.895, 0.649], [3.102, 1.791, 6.488], [3.102, 1.791, 8.435], [4.653, 0.895, 9.084], [4.653, 0.895, 5.839], [1.551, 4.477, 1.298], [1.551, 4.477, 3.244], [3.102, 3.582, 3.893], [3.102, 3.582, 0.649], [1.551, 4.477, 6.488], [1.551, 4.477, 8.435], [3.102, 3.582, 9.084], [3.102, 3.582, 5.839]]}, "structure_after_relaxing": {"cell_A": [[6.204, 0.0, 0.0], [-3.102, 5.373, 0.0], [0.0, 0.0, 10.408]], "symbols": ["In", "N", "Al", "N", "Al", "N", "Al", "N", "Al", "N", "Al", "N", "Al", "N", "Al", "N", "In", "N", "Al", "N", "Al", "N", "Al", "N", "Al", "N", "In", "N", "Al", "N", "Al", "N"], "positions_A": [[-0.0, 1.782, 1.372], [-0.0, 1.79, 3.508], [1.561, 0.865, 4.008], [1.534, 0.763, 0.451], [0.0, 1.798, 6.491], [-0.0, 1.806, 8.401], [1.543, 0.886, 9.018], [1.554, 0.872, 5.911], [-1.536, 4.49, 1.215], [-1.429, 4.564, 3.145], [0.0, 3.629, 3.926], [0.0, 3.693, 0.546], [-1.532, 4.473, 6.569], [-1.539, 4.468, 8.438], [0.0, 3.588, 9.066], [0.0, 3.604, 5.852], [3.102, 1.769, 1.316], [3.102, 1.657, 3.425], [4.643, 0.865, 4.008], [4.67, 0.763, 0.451], [3.102, 1.768, 6.561], [3.102, 1.791, 8.453], [4.661, 0.886, 9.018], [4.65, 0.872, 5.911], [1.536, 4.49, 1.215], [1.429, 4.564, 3.145], [3.102, 3.637, 3.982], [3.102, 3.71, 0.57], [1.532, 4.473, 6.569], [1.539, 4.468, 8.438], [3.102, 3.597, 9.056], [3.102, 3.581, 6.089]]}}, "second_layer": {"material": "AlN", "cell": "four atoms", "unstrained_a_by_Vegards_law_A": 3.102, "mean_strain_in_plane_percent": 0.0, "strain_along_growth_axis_percent": 0.0, "mean_tensile_stress_in_plane_GPa": 0.0, "mean_bond_lengths_A": {"Al–N": 1.888}, "band_gap_eV": {"HSE06": 5.637, "HSE06 with spin–orbit coupling": 5.636}, "HSE06_valleys_above_conduction_edge_eV": {"Γ": [-0.0], "U": [0.67, 0.67, 0.67], "K": [0.71], "M": [1.55, 1.55, 1.55]}, "r2SCAN_splitting_of_top_two_valence_bands_eV": 0.223, "structure_before_relaxing": {"cell_A": [[3.102, 0.0, 0.0], [-1.551, 2.686, 0.0], [0.0, 0.0, 4.97]], "symbols": ["Al", "N", "Al", "N"], "positions_A": [[-0.0, 1.791, 1.242], [-0.0, 1.791, 3.106], [1.551, 0.895, 3.728], [1.551, 0.895, 0.621]]}, "structure_after_relaxing": {"cell_A": [[3.102, 0.0, 0.0], [-1.551, 2.686, 0.0], [0.0, 0.0, 4.97]], "symbols": ["Al", "N", "Al", "N"], "positions_A": [[0.0, 1.791, 1.226], [-0.0, 1.791, 3.123], [1.551, 0.895, 3.711], [1.551, 0.895, 0.638]]}}, "superlattice_before_relaxing": {"cell_A": [[6.204, 0.0, 0.0], [-3.102, 5.373, 0.0], [0.0, 0.0, 30.523]], "symbols": ["In", "N", "Al", "N", "Al", "N", "Al", "N", "Al", "N", "Al", "N", "Al", "N", "Al", "N", "In", "N", "Al", "N", "Al", "N", "Al", "N", "Al", "N", "In", "N", "Al", "N", "Al", "N", "In", "N", "Al", "N", "Al", "N", "Al", "N", "In", "N", "Al", "N", "Al", "N", "In", "N", "Al", "N", "Al", "N", "Al", "N", "Al", "N", "Al", "N", "Al", "N", "Al", "N", "Al", "N", "Al", "N", "Al", "N", "Al", "N", "Al", "N", "Al", "N", "Al", "N", "Al", "N", "Al", "N", "Al", "N", "Al", "N", "Al", "N", "Al", "N", "Al", "N", "Al", "N", "Al", "N", "Al", "N"], "positions_A": [[-0.0, 1.782, 1.372], [-0.0, 1.79, 3.508], [1.561, 0.865, 4.008], [1.534, 0.763, 0.451], [-0.0, 1.798, 6.491], [-0.0, 1.806, 8.401], [1.543, 0.886, 9.018], [1.554, 0.872, 5.911], [-1.536, 4.49, 1.215], [-1.429, 4.564, 3.145], [-0.0, 3.629, 3.926], [-0.0, 3.693, 0.546], [-1.532, 4.473, 6.569], [-1.539, 4.468, 8.438], [-0.0, 3.588, 9.066], [-0.0, 3.604, 5.852], [3.102, 1.769, 1.316], [3.102, 1.657, 3.425], [4.643, 0.865, 4.008], [4.67, 0.763, 0.451], [3.102, 1.768, 6.561], [3.102, 1.791, 8.453], [4.661, 0.886, 9.018], [4.65, 0.872, 5.911], [1.536, 4.49, 1.215], [1.429, 4.564, 3.145], [3.102, 3.637, 3.982], [3.102, 3.71, 0.57], [1.532, 4.473, 6.569], [1.539, 4.468, 8.438], [3.102, 3.597, 9.056], [3.102, 3.581, 6.089], [-0.0, 1.782, 11.78], [-0.0, 1.79, 13.916], [1.561, 0.865, 14.416], [1.534, 0.763, 10.859], [-1.536, 4.49, 11.623], [-1.429, 4.564, 13.553], [-0.0, 3.629, 14.334], [-0.0, 3.693, 10.955], [3.102, 1.769, 11.724], [3.102, 1.657, 13.833], [4.643, 0.865, 14.416], [4.67, 0.763, 10.859], [1.536, 4.49, 11.623], [1.429, 4.564, 13.553], [3.102, 3.637, 14.391], [3.102, 3.71, 10.978], [-0.0, 1.791, 16.838], [-0.0, 1.791, 18.735], [1.551, 0.895, 19.323], [1.551, 0.895, 16.25], [-0.0, 1.791, 21.808], [-0.0, 1.791, 23.705], [1.551, 0.895, 24.293], [1.551, 0.895, 21.22], [-0.0, 1.791, 26.778], [-0.0, 1.791, 28.676], [1.551, 0.895, 29.264], [1.551, 0.895, 26.19], [-1.551, 4.477, 16.838], [-1.551, 4.477, 18.735], [-0.0, 3.582, 19.323], [-0.0, 3.582, 16.25], [-1.551, 4.477, 21.808], [-1.551, 4.477, 23.705], [-0.0, 3.582, 24.293], [-0.0, 3.582, 21.22], [-1.551, 4.477, 26.778], [-1.551, 4.477, 28.676], [-0.0, 3.582, 29.264], [-0.0, 3.582, 26.19], [3.102, 1.791, 16.838], [3.102, 1.791, 18.735], [4.653, 0.895, 19.323], [4.653, 0.895, 16.25], [3.102, 1.791, 21.808], [3.102, 1.791, 23.705], [4.653, 0.895, 24.293], [4.653, 0.895, 21.22], [3.102, 1.791, 26.778], [3.102, 1.791, 28.676], [4.653, 0.895, 29.264], [4.653, 0.895, 26.19], [1.551, 4.477, 16.838], [1.551, 4.477, 18.735], [3.102, 3.582, 19.323], [3.102, 3.582, 16.25], [1.551, 4.477, 21.808], [1.551, 4.477, 23.705], [3.102, 3.582, 24.293], [3.102, 3.582, 21.22], [1.551, 4.477, 26.778], [1.551, 4.477, 28.676], [3.102, 3.582, 29.264], [3.102, 3.582, 26.19]]}, "superlattice_after_relaxing": {"cell_A": [[6.204, 0.0, 0.0], [-3.102, 5.373, 0.0], [0.0, 0.0, 30.523]], "symbols": ["In", "N", "Al", "N", "Al", "N", "Al", "N", "Al", "N", "Al", "N", "Al", "N", "Al", "N", "In", "N", "Al", "N", "Al", "N", "Al", "N", "Al", "N", "In", "N", "Al", "N", "Al", "N", "In", "N", "Al", "N", "Al", "N", "Al", "N", "In", "N", "Al", "N", "Al", "N", "In", "N", "Al", "N", "Al", "N", "Al", "N", "Al", "N", "Al", "N", "Al", "N", "Al", "N", "Al", "N", "Al", "N", "Al", "N", "Al", "N", "Al", "N", "Al", "N", "Al", "N", "Al", "N", "Al", "N", "Al", "N", "Al", "N", "Al", "N", "Al", "N", "Al", "N", "Al", "N", "Al", "N", "Al", "N"], "positions_A": [[0.0, 1.787, 1.406], [0.0, 1.792, 3.546], [1.56, 0.868, 4.036], [1.538, 0.762, 0.516], [0.0, 1.799, 6.496], [0.0, 1.807, 8.402], [1.543, 0.886, 9.0], [1.553, 0.872, 5.936], [-1.533, 4.493, 1.27], [-1.426, 4.567, 3.193], [0.0, 3.629, 3.958], [-0.0, 3.702, 0.605], [-1.533, 4.473, 6.575], [-1.539, 4.468, 8.439], [0.0, 3.589, 9.05], [-0.0, 3.604, 5.877], [3.102, 1.771, 1.363], [3.102, 1.659, 3.472], [4.644, 0.868, 4.036], [4.666, 0.762, 0.516], [3.102, 1.769, 6.564], [3.102, 1.792, 8.454], [4.661, 0.886, 9.0], [4.651, 0.872, 5.936], [1.533, 4.493, 1.27], [1.426, 4.567, 3.193], [3.102, 3.641, 4.005], [3.102, 3.718, 0.646], [1.533, 4.473, 6.575], [1.539, 4.468, 8.439], [3.102, 3.598, 9.038], [3.102, 3.582, 6.11], [0.0, 1.784, 11.738], [0.0, 1.792, 13.872], [1.56, 0.865, 14.354], [1.533, 0.762, 10.838], [-1.536, 4.489, 11.588], [-1.427, 4.564, 13.513], [0.0, 3.628, 14.281], [-0.0, 3.695, 10.934], [3.102, 1.769, 11.68], [3.102, 1.658, 13.79], [4.644, 0.865, 14.354], [4.671, 0.762, 10.838], [1.536, 4.489, 11.588], [1.427, 4.564, 13.513], [3.102, 3.639, 14.33], [3.102, 3.712, 10.959], [0.0, 1.79, 16.813], [-0.0, 1.792, 18.716], [1.547, 0.895, 19.344], [1.552, 0.867, 16.247], [-0.0, 1.787, 21.825], [-0.0, 1.789, 23.701], [1.553, 0.896, 24.289], [1.547, 0.896, 21.223], [-0.0, 1.801, 26.757], [-0.0, 1.808, 28.64], [1.547, 0.888, 29.2], [1.553, 0.9, 26.172], [-1.532, 4.476, 16.901], [-1.537, 4.476, 18.771], [-0.0, 3.571, 19.359], [-0.0, 3.601, 16.204], [-1.554, 4.476, 21.809], [-1.552, 4.48, 23.69], [-0.0, 3.584, 24.279], [-0.0, 3.574, 21.233], [-1.552, 4.474, 26.749], [-1.553, 4.47, 28.622], [-0.0, 3.6, 29.237], [-0.0, 3.585, 26.155], [3.102, 1.757, 16.874], [3.102, 1.772, 18.754], [4.657, 0.895, 19.344], [4.652, 0.867, 16.247], [3.102, 1.79, 21.809], [3.102, 1.79, 23.69], [4.651, 0.896, 24.289], [4.657, 0.896, 21.223], [3.102, 1.802, 26.765], [3.102, 1.811, 28.654], [4.657, 0.888, 29.2], [4.651, 0.9, 26.172], [1.532, 4.476, 16.901], [1.537, 4.476, 18.771], [3.102, 3.574, 19.325], [3.102, 3.579, 16.441], [1.554, 4.476, 21.809], [1.552, 4.48, 23.69], [3.102, 3.582, 24.278], [3.102, 3.578, 21.213], [1.552, 4.474, 26.749], [1.553, 4.47, 28.622], [3.102, 3.607, 29.257], [3.102, 3.584, 26.154]]}, "run_times": ["r²SCAN+rVV10 relaxation of the 32-atom cell in our DFT code (32 atoms): 11 s on 16 vCPUs (Intel Xeon).", "HSE06 levels of the 32-atom cell in our DFT code (32 atoms): 28 s on 16 vCPUs (AMD EPYC).", "r²SCAN+rVV10 relaxation of a random cell of 256 atoms in our DFT code, 12 runs (256 atoms): 91 to 334 s each on 32 vCPUs (AMD EPYC, Intel Xeon).", "HSE06 levels of a random cell of 256 atoms in our DFT code, 12 runs (256 atoms): 12 to 22 s each on one H200."]}